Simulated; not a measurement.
{"series": "on hydroxylated wurtzite ZnO(0001), with 5.6 bridging OH per nm²: HY replaces a surface OH with Y, releasing H₂O", "what_changes": "the molecule HY", "about": "These values are gathered from the members' own records, and the series may have further members that aren't given here. A pair of members is compared in the methods that have both. The methods disagree on it if two put it in opposite orders, each by more than any stated margin, and it's otherwise too close to tell if one is within that margin. Signs are counted likewise. A percentage is null where the mean size is within the margin. Agreement between methods doesn't show that they're right.", "quantities": [{"quantity": "the barrier from the lowest earlier minimum on the surface to the saddle, in eV"}, {"quantity": "the largest rise on the whole way from the reactants to the products, any desorption included, in eV"}, {"quantity": "the saddle's energy from the gas, in eV"}, {"quantity": "the reaction energy, in eV"}, {"quantity": "the adsorption energy, in eV", "methods_and_checks": ["Plane-wave PAW DFT on slabs in the DFT code, with no zero-point terms. A learned potential proposed the structures, r²SCAN+rVV10 converged them, and any other method is a single point on those. This sort of step hasn't been checked against measurements. Where 17 of our saddles' energies from the gas were set against experiments, mostly for small molecules on silicon and metals, r²SCAN+rVV10 was off by 0.38 eV on average (70% of their mean size), and too low in 16. On the same structures the error was 0.30 eV (55%) in rev-vdW-DF2, 0.28 eV (51%) in RPBE. RPBE has no dispersion term, so can put a state that dispersion binds, as it does a large adsorbed molecule, far too high. The methods' agreement is therefore also counted without it."], "members": [{"member": "EtOH", "note": "Its own record lists a doubt. Its path starts with one bond already parted, for which no saddle was located.", "r²SCAN+rVV10": -1.24, "HSE06-D3(BJ)": -1.25, "rev-vdW-DF2": -1.12, "RPBE": -0.37, "ωB97M-V": -1.11}, {"member": "EtSH", "note": "Its own record lists a doubt. In its adsorbed state a bond of the surface's own has already changed. Its path starts with one bond already parted, for which no saddle was located. Its barrier is out of a deeper well, in which a bond has already changed.", "r²SCAN+rVV10": -0.7, "HSE06-D3(BJ)": -0.71, "rev-vdW-DF2": -0.57, "RPBE": 0.27, "ωB97M-V": -0.63}, {"member": "H₂O₂", "note": "Its own record lists a doubt.", "r²SCAN+rVV10": -1.61, "HSE06-D3(BJ)": -1.53, "rev-vdW-DF2": -1.47, "RPBE": -0.86, "ωB97M-V": -1.35}, {"member": "H₂S", "note": "Its own record lists a doubt. Its path starts with one bond already parted, for which no saddle was located. Its barrier is out of a deeper well, in which a bond has already changed.", "r²SCAN+rVV10": -0.45, "HSE06-D3(BJ)": -0.43, "rev-vdW-DF2": -0.3, "RPBE": 0.21, "ωB97M-V": -0.41}, {"member": "MeOH", "note": "Its own record lists a doubt.", "r²SCAN+rVV10": -1.31, "HSE06-D3(BJ)": -1.32, "rev-vdW-DF2": -1.18, "RPBE": -0.65, "ωB97M-V": -1.2}, {"member": "NH₃", "note": "Its own record lists a doubt.", "r²SCAN+rVV10": -1.12, "HSE06-D3(BJ)": -1.18, "rev-vdW-DF2": -1.06, "RPBE": -0.7, "ωB97M-V": -1.03}, {"member": "N₂H₄", "note": "Its own record lists a doubt. In its adsorbed state a bond of the surface's own has already changed.", "r²SCAN+rVV10": -1.67, "HSE06-D3(BJ)": -1.67, "rev-vdW-DF2": -1.56, "RPBE": -0.89, "ωB97M-V": -1.55}, {"member": "aniline", "note": "Its own record lists a doubt. In its adsorbed state a bond of the surface's own has already changed.", "r²SCAN+rVV10": -1.69, "HSE06-D3(BJ)": -1.7, "rev-vdW-DF2": -1.34, "RPBE": 0.19}, {"member": "phenol", "note": "Its own record lists a doubt. In its adsorbed state a bond of the surface's own has already changed.", "r²SCAN+rVV10": -1.05, "HSE06-D3(BJ)": -1.09, "rev-vdW-DF2": -0.88, "RPBE": 0.0, "ωB97M-V": -0.98}, {"member": "tBuOH", "note": "Its own record lists a doubt. In its adsorbed state a bond of the surface's own has already changed.", "r²SCAN+rVV10": -1.32, "HSE06-D3(BJ)": -1.31, "rev-vdW-DF2": -1.11, "RPBE": -0.07, "ωB97M-V": -1.21}], "agreement": {"margin": 0.03, "all methods but RPBE": {"on_each_member's_sign": {"agree": 10, "disagree": 0}, "on_each_pair's_order": {"agree": 41, "disagree": 1, "too_close_to_tell": 3}}, "all methods": {"on_each_member's_sign": {"agree": 6, "disagree": 3, "too_close_to_tell": 1}, "on_each_pair's_order": {"agree": 30, "disagree": 11, "too_close_to_tell": 4}}, "HSE06-D3(BJ) against r²SCAN+rVV10": {"on_each_member's_sign": {"agree": 10, "disagree": 0}, "on_each_pair's_order": {"agree": 43, "disagree": 0, "too_close_to_tell": 2}, "mean_difference": -0.003, "mean_absolute_difference_as_percent_of_the_mean_size": 2.1, "mean_absolute_difference_in_changes_between_members_as_percent_of_their_mean_size": 8.5}, "rev-vdW-DF2 against r²SCAN+rVV10": {"on_each_member's_sign": {"agree": 10, "disagree": 0}, "on_each_pair's_order": {"agree": 41, "disagree": 1, "too_close_to_tell": 3}, "mean_difference": 0.157, "mean_absolute_difference_as_percent_of_the_mean_size": 12.9, "mean_absolute_difference_in_changes_between_members_as_percent_of_their_mean_size": 16.9}, "ωB97M-V against r²SCAN+rVV10": {"on_each_member's_sign": {"agree": 9, "disagree": 0}, "on_each_pair's_order": {"agree": 35, "disagree": 0, "too_close_to_tell": 1}, "mean_difference": 0.111, "mean_absolute_difference_as_percent_of_the_mean_size": 9.6, "mean_absolute_difference_in_changes_between_members_as_percent_of_their_mean_size": 14.1}, "RPBE against r²SCAN+rVV10": {"on_each_member's_sign": {"agree": 6, "disagree": 3, "too_close_to_tell": 1}, "on_each_pair's_order": {"agree": 30, "disagree": 11, "too_close_to_tell": 4}, "mean_difference": 0.929, "mean_absolute_difference_as_percent_of_the_mean_size": 76.4, "mean_absolute_difference_in_changes_between_members_as_percent_of_their_mean_size": 93.2}}}]}